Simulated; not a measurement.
{"formula": "LaYCo2Sn2C", "space_group": "Cm", "property": "orbital make-up of the electronic states", "method": {"name": "r²SCAN, with Löwdin's projections of the states", "program": "our DFT code", "known_error": "In our tests on 61 crystals, our DFT code and VASP agreed within 0.05 eV on a centre and 1 point on a share nine times in ten, but another choice of orbitals often changes a share by 10 to 60% of itself, and typically moves a centre by 0.1 eV, or by 0.3 for an early metal's d and 0.7 for a metal's p."}, "notes": ["Our DFT code projects the states on free atoms' orbitals, made orthogonal by Löwdin's method, and our own script averages over energy, so counts and shares are approximate.", "A shell's centre is the mean energy of the middle 80% of its filled states, over all its element's atoms, and its marks are the means around their 10% and 90% points. Its count includes its share of the bonds, so a formally empty shell has one too.", "Energies are from the Fermi level, and states are counted down to −12 eV, or −17 for La 5d, Y 4d, Sn 5s, Sn 5p and C 2p. A shell may have gaps between its marks, so its centre is a mean and needn't be a level. Weight in a distant band can pull a mark far out, and the centre too.", "Densities of states are of both spins, and are converged to about 5%, except beside narrow peaks and in dips. Those at the Fermi level are averaged over about 0.1 eV, so beside a steep edge they take in its tail.", "The rest of the states lies in shells that aren't named, such as most elements' outer s, or in no orbital, as between the atoms. Most metals' empty p shells aren't projected on, so their neighbours' counts and shares take in part of that weight.", "The d shells of La and Y are wide enough to take in part of the neighbours' states, so their weight in the filled states and at the Fermi level can be too high.", "The f shell of La is empty in the free atom, so its count is mixed in from other states, and its weight in the filled states and at the Fermi level depends much on the projection.", "These states are calculated without spin–orbit coupling, which would split Sn 5p.", "The remaining notes are on the crystal's structure and ground state.", "r²SCAN puts the magnetic metals Cr, Fe and Co too low in energy beside many of their compounds, so one that has been made can seem unstable, most of all where that element is among its competing phases."], "structure": {"cell": {"a": 10.969, "b": 4.276, "c": 7.277, "beta": 126.28}, "sites": [["La", "2a", 0, 0, 0], ["Y", "2a", 0.1148, 0, 0.6538], ["Co", "2a", 0.3804, 0, 0.5858], ["Co", "2a", 0.7429, 0, 0.0695], ["Sn", "2a", 0.3888, 0, 0.2364], ["Sn", "2a", 0.7319, 0, 0.4271], ["C", "2a", 0.565, 0, 0.8205]], "relaxed_in": "r²SCAN", "starting_structure": "a calculated one from the Open Quantum Materials Database"}, "values": {"filled_shells": {"La 5d": {"electrons_per_atom": 2.2, "centre_eV": -2.54, "lower_mark_eV": null, "upper_mark_eV": -0.4}, "La 4f": {"electrons_per_atom": 0.2, "centre_eV": -1.81, "lower_mark_eV": -5.2, "upper_mark_eV": -0.3}, "Y 4d": {"electrons_per_atom": 2.0, "centre_eV": -2.47, "lower_mark_eV": null, "upper_mark_eV": -0.4}, "Co 3d": {"electrons_per_atom": 7.9, "centre_eV": -1.88, "lower_mark_eV": -4.2, "upper_mark_eV": -0.7}, "Sn 5s": {"electrons_per_atom": 1.4, "centre_eV": -7.71, "lower_mark_eV": -9.1, "upper_mark_eV": -4.2}, "Sn 5p": {"electrons_per_atom": 2.9, "centre_eV": -2.71, "lower_mark_eV": -5.5, "upper_mark_eV": -0.8}, "C 2p": {"electrons_per_atom": 3.2, "centre_eV": -4.14, "lower_mark_eV": -5.0, "upper_mark_eV": -1.9}}, "states_at_the_fermi_level_per_eV_per_atom": 0.55, "mean_states_per_eV_per_atom_in_ranges_from_the_fermi_level": {"−1.5 to 0 eV": 0.98, "−0.3 to 0 eV": 0.61, "0 to 0.3 eV": 0.46, "0 to 1.5 eV": 0.53}, "shares_at_the_fermi_level_percent": {"Co 3d": 43, "Sn 5p": 15, "La 5d": 14, "Y 4d": 13, "C 2p": 6, "La 4f": 2, "Sn 5s": 1, "the rest": 6}, "states_at_the_fermi_level_per_eV_per_atom_of_its_element": {"La 5d": 0.54, "La 4f": 0.07, "Y 4d": 0.52, "Co 3d": 0.82, "Sn 5s": 0.019, "Sn 5p": 0.29, "C 2p": 0.24}}, "ground_state": {"method": "r²SCAN", "program": "our DFT code", "energy_above_hull_meV_per_atom": 78, "magnetic_order": "none"}, "notes_on_the_results": {"notes": ["Part of La 5d lies far down, among the s bands, which pull its lower mark down to −7.6 eV, so that isn't given as a value.", "Part of Y 4d lies far down, among the s bands, which pull its lower mark down to −7.7 eV, so that isn't given as a value.", "Within 1.5 eV of the Fermi level the density of states, per eV and atom and averaged over about 0.1 eV, is highest (1.75) at the lower end of that range. Within 1.5 eV of the Fermi level it is lowest (0.32) at +1.05 eV."]}, "run_times": {"this_property": ["Our DFT code, r²SCAN single point with density of states (7 atoms, 10×10×10 k-mesh, 18×18×18 k-mesh for the density of states): 1.8 min on 16 vCPUs (AMD EPYC)."]}}